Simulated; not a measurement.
{"formula": "KHF2", "space_group": "I4/mcm", "property": "Seebeck coefficient against doping and temperature", "of": {"carriers": "electrons"}, "method": {"name": "Boltzmann equation at a constant relaxation time, on HSE06's bands with spin–orbit coupling, as our own script fitted them to its levels and r²SCAN's", "program": "The DFT code and BoltzTraP2 26.3.1", "known_error": "In our only tests with gaps over 1 eV in r²SCAN, on three oxides and TiCoSb, whose gaps reach 2.2 eV, it fell short of all 14 measured coefficients, typically by a third."}, "notes": ["BoltzTraP2 interpolated the bands from 150 k-points that symmetry leaves distinct, and misses further points near the edges by about 3 meV.", "Each mass is that of one parabolic band with as many electrons and the same conductivity or Seebeck coefficient.", "The values without an axis are for grains of all orientations side by side.", "While one sign of carrier conducts, the coefficient depends on how the relaxation time changes with energy, and not on its length. The second set of values has scattering in proportion to the density of states, which in doped crystals missed measurements by more, nearly always falling short, and sometimes had the wrong sign.", "The highest power factor is sought among the dopings of 10¹⁷ to 10²¹ per cm³ that give the coefficient the carriers' own sign, and leave the Fermi level within 0.5 eV of the gap.", "Doping only moves the Fermi level in the static crystal's bands, which is crude at 10²¹ per cm³. Phonon drag and polarons are left out, and whether the crystal can be so doped or so heated isn't calculated.", "The remaining notes are on the crystal's structure and ground state.", "The gap of a halide in r²SCAN is typically 25 to 35% too narrow, by our tests."], "caution": "Some of these results are doubtful; see the notes after them.", "values": {"net_doping_per_cm3": [1e+18, 1e+19, 1e+20, 1e+21], "seebeck_coefficient_microvolt_per_K": {"300 K": [-420, -228, -77, null], "600 K": [-510, -314, -136, null], "900 K": [-563, -366, -180, null]}, "seebeck_coefficient_with_scattering_by_density_of_states_microvolt_per_K": {"300 K": [-371, -184, -52, null], "600 K": [-463, -268, -101, null], "900 K": [-516, -319, -139, null]}, "seebeck_coefficient_by_axis_microvolt_per_K": {"a": {"300 K": [-420, -228, -77, null], "600 K": [-510, -314, -136, null], "900 K": [-563, -366, -180, null]}, "c": {"300 K": [-420, -228, -77, null], "600 K": [-510, -314, -136, null], "900 K": [-563, -366, -179, null]}}, "conductivity_over_relaxation_time_1e18_per_ohm_m_s": {"300 K": [0.049, 0.49, 4.8, null], "600 K": [0.049, 0.48, 4.8, null], "900 K": [0.048, 0.48, 4.7, null]}, "conductivity_over_relaxation_time_by_axis_1e18_per_ohm_m_s": {"a": {"300 K": [0.049, 0.49, 4.8, null], "600 K": [0.049, 0.48, 4.8, null], "900 K": [0.048, 0.48, 4.7, null]}, "c": {"300 K": [0.049, 0.49, 4.8, null], "600 K": [0.048, 0.48, 4.8, null], "900 K": [0.048, 0.48, 4.7, null]}}, "fermi_level_above_the_conduction_band_bottom_eV": {"300 K": [-0.06, 0.01, 0.13, null], "600 K": [-0.18, -0.05, 0.12, null], "900 K": [-0.31, -0.13, 0.09, null]}, "conductivity_mass_in_electron_masses": {"300 K": [0.57, 0.57, 0.59, null], "600 K": [0.58, 0.58, 0.59, null], "900 K": [0.59, 0.59, 0.6, null]}, "seebeck_mass_in_electron_masses": {"300 K": [0.56, 0.56, 0.57, null], "600 K": [0.57, 0.57, 0.57, null], "900 K": [0.57, 0.57, 0.58, null]}, "highest_power_factor_over_relaxation_time_1e10_W_per_m_K2_s": {"300 K": 3.2, "600 K": 8.9, "900 K": 16}, "doping_at_that_power_factor_per_cm3": {"300 K": 4e+19, "600 K": 1e+20, "900 K": 2e+20}, "seebeck_coefficient_at_that_power_factor_microvolt_per_K": {"300 K": -130, "600 K": -131, "900 K": -132}, "gap_of_these_bands_eV": 9.38}, "structure": {"cell": {"a": 5.615, "c": 6.731}, "sites": [["K", "4a", 0, 0, 0.25], ["H", "4d", 0, 0.5, 0], ["F", "8h", 0.1434, 0.6434, 0]], "relaxed_in": "r²SCAN", "starting_structure": "a measured one from the Crystallography Open Database"}, "ground_state": {"method": "r²SCAN", "program": "dft", "energy_above_hull_meV_per_atom": 0, "magnetic_order": "none"}, "notes_on_the_results": {"notes": ["The bands are r²SCAN's, corrected by a fit to HSE06's own levels at 79 k-points. Near the edges the fit misses a point that is left out of it by about 11 meV, on average.", "The bands have a gap of 9.38 eV, against a gap of 8.00 eV in r²SCAN with spin–orbit coupling.", "Within 0.3 eV of their bottom, the conduction bands have minima at Γ (one valley). Near the valence band's top the fit misses one of HSE06's own levels by 60 meV.", "A null Seebeck coefficient at one doping is where the Fermi level would lie over 0.5 eV beyond the gap, which wasn't calculated."]}, "run_times": {"this_property": ["r²SCAN+SOC single point with band energies, 3 runs (8 atoms, 5×5×5 k-mesh): from 7 s (bands at 97 k-points) to 10 s (bands at 40 k-points) on 16 vCPUs (AMD EPYC), summing to 26 s.", "r²SCAN+SOC single point with band energies, 2 runs (8 atoms, 5×5×5 k-mesh): 8 s (bands at 16 k-points) and 11 s (bands at 12 k-points) on 4 vCPUs (Intel Xeon).", "Gaussian-process model of a hybrid's correction to the bands, 4 runs: 1 to 2 s each on 4 vCPUs (AMD EPYC), summing to 7 s.", "HSE06+SOC single point with band energies, 3 runs (8 atoms, 75 k-points, light settings): from 25 s (bands at 20 k-points) to 38 s (bands at 27 k-points) on 16 vCPUs, summing to 92 s.", "BoltzTraP2, band interpolation and Boltzmann transport (8 atoms, 11 bands, 150 irreducible k-points): 9 s on 4 vCPUs (AMD EPYC).", "BoltzTraP2, band interpolation and search for valleys (8 atoms, 11 bands, 150 irreducible k-points): 4 s on 4 vCPUs (AMD EPYC).", "Together these used 34 vCPU-minutes."]}}